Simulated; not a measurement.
{"property": "adsorption energy", "adsorbate": "AcOH", "adsorbate_name": "acetic acid", "adsorbate_formula": "C2H4O2", "surface": "bare bixbyite In₂O₃(111)", "series": ["Adsorption of AcOH on bare oxides, changing the oxide", "Adsorption of AcOH on bixbyite In₂O₃(111), changing how the surface is ended"], "definition": "The energy of the slab with one adsorbate, less those of the relaxed clean slab and the free adsorbate, so that a negative one means binding. It has no zero-point, thermal or spin–orbit term.", "method": "Plane-wave PAW DFT, with a dipole correction and Gaussian smearing of 0.01 eV, extrapolated to none. r²SCAN+rVV10 relaxed the slabs at a cutoff of 570 eV with the Γ point. rev-vdW-DF2, RPBE-D3, HSE06-D3 and ωB97M-V are self-consistent single points on those structures, at 510 eV (570 for ωB97M-V). D3 is the dftd3 library's, with zero damping for RPBE and Becke–Johnson damping for HSE06. The free adsorbate is in a box, at Γ. The DFT code's cutoffs are the middle of a smooth edge, and its single points have its search for lower electronic states. The slab's runs have no spin, and that with the adsorbate was tested for a magnetic state.", "slab": "The slab was cut from the bulk crystal, with 3 trilayers, of which the lowest is held. Its back is bare and relaxed. Its cell has 72 O and 48 In, and one adsorbate on one side, which is 0.56 per nm².", "search": "The learned potential PET-MAD with D3 and another learned potential proposed poses from 240 starts and 48 further moves. DFT took a few steps in 16 trials, and went on to relax 10. The search was for the whole molecule, and didn't look for its reactions, whose products may lie much lower. Starts were put in contact, so a barrier may lie between the gas and a structure here.", "known_errors": "Against 25 measured energies of small molecules on bare MgO, TiO₂ and ZnO, r²SCAN+rVV10 passed our check. It missed them by 0.12 eV on average (20% of their mean), always binding too strongly, and changes between like cases by 0.08 eV (23%). The other methods' errors in the energies were 9% in rev-vdW-DF2, 17% in RPBE-D3, 24% in HSE06-D3 and 19% in ωB97M-V. In 76 adsorptions of molecules on silicon and, less often, its oxide and nitride, mostly weak ones, the mean differences from our values corrected to CCSD(T) were 8% (0.05 eV) for r²SCAN+rVV10, 10% for rev-vdW-DF2, 12% for ωB97M-V, 15% for RPBE-D3 and 17% for HSE06-D3. In 70 random cases, two searches that were at least as thorough as this one differed by over 0.05 eV in five (by up to 1.2 eV, or about 50%), and in a sixth only one of them found a minimum with the molecule whole. So a lower structure is missed in a few per cent or more. In 25 cases, 1.3 to 2 times the area moved the energy by 0.02 eV on average (1%), and 0.19 at most. In 27 cases on nine crystalline faces, a slab half as thick again moved it by 0.01 eV on average (1%) and 0.08 at most, but on rutile TiO₂(110) the thickness moved it by up to 0.3 eV (12%).", "adsorption_energy_eV": {"r²SCAN+rVV10": -1.12, "rev-vdW-DF2": -0.78, "RPBE-D3": -0.49, "HSE06-D3": -1.1, "ωB97M-V": -1.18}, "agreement": "The 5 functionals agree on the sign. They span 0.69 eV, or 62% of r²SCAN+rVV10's value.", "lower_product_from_another_start": {"about": "So in r²SCAN+rVV10 the whole adsorbate is at best metastable. The barrier to this wasn't calculated and may be high, and other products may lie lower.", "binding": "It is split into C2H3O2 (bonded to the surface's In) and H (bonded to the surface's O). Within the adsorbate 1 O–H bond opened.", "energy_from_the_same_zero_eV": {"r²SCAN+rVV10": -2.74, "rev-vdW-DF2": -2.27, "RPBE-D3": -2.0, "HSE06-D3": -2.63, "ωB97M-V": -2.82}}, "log10_of_the_desorption_rate_per_s": {"about": "Only an estimate, which takes the binding energy for the barrier. Its prefactor of 1e16 per second is assumed, and could be off by two or three powers of ten. Each 0.1 eV of error in the energy is about another, and r²SCAN+rVV10 mostly binds too strongly, so the true rate is probably higher, and may lie outside the range. A reaction may come first.", "150 °C": {"r²SCAN+rVV10": 3, "range_over_the_functionals": [2, 10]}, "300 °C": {"r²SCAN+rVV10": 6, "range_over_the_functionals": [6, 12]}}, "in_r²SCAN+rVV10": {"geometry": {"about": "A bond here is a distance within 0.4 Å of the sum of two covalent radii, or 0.3 Å with H.", "binding": "1 of its O is bonded to 1 In of the surface; 1 of its C is bonded to 1 O of the surface. It donates 1 hydrogen bond.", "bonds_to_the_surface": {"adsorbate O (which had bonds to 1 C) to surface In (which had bonds to 5 O)": {"ang": [2.1], "bond_index_ICOBI": [0.51]}, "adsorbate C (which had bonds to 1 C and 2 O) to surface O (which had bonds to 3 In)": {"ang": [1.49], "bond_index_ICOBI": [0.8]}}, "hydrogen_bonds_ang": [{"adsorbate O–H···O": 2.18}], "height_of_its_lowest_O_over_the_outermost_O_ang": 0.92, "its_most_changed_bonds_free_and_adsorbed_ang": {"C–O": [[1.203, 1.364], [1.356, 1.396]], "C–C": [[1.496, 1.515]], "C–H": [[1.085, 1.091], [1.091, 1.089], [1.09, 1.09]]}, "angles_free_and_adsorbed_deg": {"at its bonded C": [[111.3, 122.4, 126.3], [108.6, 112.1, 114.7]]}, "largest_move_in_the_slab_but_for_H_ang": {"O": 0.23}, "shortest_distance_to_its_periodic_images_ang": 10.45}, "parts_of_the_energy_eV": {"straining_the_slab": 0.64, "straining_the_adsorbate": 1.94, "joining_the_two_in_those_shapes": -3.7}, "rVV10's_term_within_the_whole_eV": -0.31, "bader_charges_e": {"net_on_the_adsorbate's_atoms": -0.16, "at_its_closest_bonds_before_and_after": {"adsorbate O (which had bonds to 1 C)": [-1.23, -1.22], "surface In (which had bonds to 5 O)": [1.89, 1.95], "adsorbate C (which had bonds to 1 C and 2 O)": [1.64, 1.53], "surface O (which had bonds to 3 In)": [-1.24, -1.19]}}, "dipole_of_the_free_adsorbate_debye": 1.77, "shift_of_the_vacuum_level_on_adsorption_eV": 0.19, "other_relaxed_structures": [{"binding": "1 of its O is bonded to 1 In of the surface; 1 of its C is bonded to 1 O of the surface.", "closest_bonds": ["adsorbate O (which had bonds to 1 C) to surface In (which had bonds to 5 O), 2.08 Å", "adsorbate C (which had bonds to 1 C and 2 O) to surface O (which had bonds to 3 In), 1.46 Å"], "energy_from_the_same_zero_eV": -1.09}, {"binding": "1 of its O is bonded to 1 In of the surface.", "closest_bonds": ["adsorbate O (which had bonds to 1 C) to surface In (which had bonds to 5 O), 2.36 Å"], "energy_from_the_same_zero_eV": -1.07}], "structure": {"about": "In Å, from the slab's nearest atom, with z along the outward normal.", "cell_ang": [[14.324, 0.0, 0.0], [-7.162, 12.405, 0.0], [0.0, 0.0, 29.0]], "adsorbate": ["C 0.86 -0.26 2.25", "C 0.37 0.75 1.23", "O 1.31 1.67 0.85", "O -0.79 1.35 1.72", "H 1.18 0.28 3.15", "H 1.71 -0.82 1.85", "H 0.06 -0.95 2.51", "H -0.90 2.19 1.26"], "nearest_atoms_of_the_slab": ["O 0.00 0.00 0.00", "In 2.01 0.90 -0.96", "O -1.78 3.04 -0.56", "In -1.46 1.04 -1.26", "O 1.84 -3.00 -0.09", "O 0.45 2.02 -1.96", "O 3.87 -0.12 -0.49", "In -0.14 4.05 -1.39", "In 0.14 -2.00 -0.92", "O 3.43 2.31 -1.73", "O -3.30 0.31 -0.50", "O -1.62 -2.90 -0.11", "In 3.48 -2.09 -1.17"]}}, "orbital_levels_from_the_vacuum_eV": {"about": "A thin slab's edges differ from a thick crystal's, and may be those of either face. An empty level within 1.2 eV of the vacuum is left out.", "r²SCAN+rVV10": {"clean_slab_over_the_whole_zone": {"highest_filled": -6.5, "lowest_empty": -5.09}, "free_adsorbate": {"highest_filled": -6.82}, "with_the_adsorbate_on_the_mesh": {"highest_filled": -6.46, "lowest_empty": -5.25, "shares_of_those_on_the_adsorbate": [0.83, 0.02]}}, "HSE06": {"clean_slab_over_the_whole_zone": {"highest_filled": -7.18, "lowest_empty": -4.79}, "free_adsorbate": {"highest_filled": -7.8}, "with_the_adsorbate_on_the_mesh": {"highest_filled": -7.17, "lowest_empty": -4.99, "shares_of_those_on_the_adsorbate": [0.82, 0.01]}}}, "runs_below": "They are those on the slab with its adsorbate, and any that ran out of memory. The references' had like inputs, and are left out with their warnings. The first steps were stopped after six on purpose, which the DFT code can call a failure.", "run_times": ["relaxations with a learned potential, and not DFT (128 atoms): 40 s on one shared H100.", "search for poses with the learned potential PET-MAD-S 1.6.0 and D3 (128 atoms): 1,569 s on 16 vCPUs (AMD EPYC).", "r²SCAN+rVV10 first steps from several poses in the DFT code, 5 runs (128 atoms): 257 to 676 s each on 8 vCPUs (AMD EPYC).", "r²SCAN+rVV10 relaxation, 10 runs (128 atoms): 179 to 786 s each on 8 vCPUs (AMD EPYC).", "r²SCAN+rVV10 single point, 4 runs (128 atoms): 107 to 163 s each on 16 vCPUs (AMD EPYC).", "rev-vdW-DF2 and RPBE single points, 2 runs (128 atoms): 72 to 117 s each on 8 vCPUs (AMD EPYC).", "HSE06 single point (128 atoms): 17 s on one H100.", "ωB97M-V single point, 2 runs (128 atoms): 28 to 31 s each on one H100.", "HSE06 single point (128 atoms): 18 s on one H200."]}